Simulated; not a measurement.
{"formula": "KPaGeO5", "space_group": "C2/c", "property": "Bader charges", "method": {"name": "r²SCAN, with Bader's analysis of the density", "program": "our DFT code", "known_error": "In our tests on over 100 crystals, our DFT code's and VASP's mean charges of an element differed by 0.01 e in the median, and by about 0.3 e at most, in perchlorates, where our DFT code's match a calculation with all the electrons."}, "notes": ["Sites are numbered by element in the order of the structure's list, and are given only where an element's atoms differ by 0.05 e or more.", "A Bader charge is not an oxidation state: in a salt it's usually smaller, and in an alloy it also counts how the atoms share the space.", "Our own script averages the atoms' charges, and gives any maximum of the density on a bond between two like atoms of a non-metal or metalloid to those atoms.", "The values leave out spin–orbit coupling.", "The remaining notes are on the crystal's structure and ground state.", "Few compounds of Pa have been made, so a missing competing phase is likelier than usual.", "Where empty 5f levels set the gap, that in r²SCAN can be far narrower than a hybrid functional's, and we haven't tested it against measurement.", "With spin–orbit coupling a gap in r²SCAN is usually too narrow, so it needn't be nearer the real one than the gap without."], "values": {"mean_charges_e": {"K": 0.86, "Pa": 3.04, "Ge": 2.47, "O": -1.27}, "charges_of_unlike_sites_e": {"O1": -1.2, "O2": -1.29, "O3": -1.29}, "mean_basin_volumes_Å3": {"K": 19.4, "Pa": 15.9, "Ge": 8.3, "O": 17.3}}, "structure": {"cell": {"a": 7.373, "b": 9.701, "c": 8.026, "beta": 114.9}, "sites": [["K", "4e", 0, 0.3343, 0.25], ["Pa", "4a", 0, 0, 0], ["Ge", "4e", 0, 0.6852, 0.25], ["O", "4e", 0, 0.0675, 0.25], ["O", "8f", 0.088, 0.2088, 0.621], ["O", "8f", 0.1903, 0.425, 0.8963]], "relaxed_in": "r²SCAN", "starting_structure": "a calculated one from the Alexandria database"}, "ground_state": {"method": "r²SCAN", "program": "our DFT code", "energy_above_hull_meV_per_atom": 14, "magnetic_order": "none"}, "run_times": {"this_property": ["Our DFT code, r²SCAN single point with Bader charges (16 atoms, 180 k-points): 14 s on 16 vCPUs (AMD EPYC)."]}}